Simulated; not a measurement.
{"formula": "GeS2", "space_group": "P2_1/c", "property": "point defect", "of": {"defect": "As on Ge's site", "site": ["Ge", "4e", 0.3399, 0.5026, 0.7045]}, "method": {"name": "DD-RSH-CAM supercell at one k-point, with the atoms held where r²SCAN+rVV10 left them after a search in PBEsol, and corrected for its size", "program": "VASP 6.6.1, with our DFT code for the band gap and the permittivities, and pydefect 0.10.1 for the correction", "known_error": "Seventeen donors' levels were 0.19 eV from measured ones on average, but the six deeper than 0.1 eV were 0.4 off and the worst 1.7."}, "notes": ["Only the nearest neighbours are listed, so longer bonds may be left out.", "The remaining notes are on the crystal's structure and ground state.", "A real form can lie above another if it is made at high pressure or temperature. DFT can also misrank two forms, as r²SCAN puts rutile above anatase, and hcp Co above bcc.", "The gap in r²SCAN+rVV10 is typically 20 to 30% too narrow, by our tests."], "caution": "Some of these results are doubtful; see the notes after them.", "structure": {"cell": {"a": 6.719, "b": 16.122, "c": 11.445, "beta": 90.79}, "sites": [["Ge", "4e", 0.1576, 0.1527, 0.279], ["Ge", "4e", 0.1734, 0.6925, 0.7761], ["Ge", "4e", 0.329, 0.1516, 0.7208], ["Ge", "4e", 0.3399, 0.5026, 0.7045], ["S", "4e", 0.0731, 0.1691, 0.5998], ["S", "4e", 0.1686, 0.6772, 0.2133], ["S", "4e", 0.1763, 0.6091, 0.622], ["S", "4e", 0.2213, 0.0364, 0.3779], ["S", "4e", 0.2727, 0.1129, 0.1053], ["S", "4e", 0.3293, 0.2442, 0.8633], ["S", "4e", 0.3332, 0.0257, 0.8006], ["S", "4e", 0.4202, 0.6677, 0.9019]], "relaxed_in": "r²SCAN+rVV10", "starting_structure": "a measured one from the Crystallography Open Database"}, "values": {"host_band_gap_eV": 4.39, "stable_charges": [1, 0, -1], "transition_levels": [{"charges": "+1/0", "above_valence_band_eV": 2.43, "below_conduction_band_eV": 1.96}, {"charges": "0/-1", "above_valence_band_eV": 2.9, "below_conduction_band_eV": 1.49}]}, "ground_state": {"method": "r²SCAN+rVV10", "program": "our DFT code", "energy_above_hull_meV_per_atom": 8, "magnetic_order": "none"}, "notes_on_the_results": {"notes": ["Charges from +1 to −1 were calculated, in a supercell of 96 atoms whose images lie 13.2 Å apart. There, at one mean-value k-point, away from Γ, VASP relaxed eleven defect structures with PBEsol, and then, with r²SCAN+rVV10, the best at each charge that the defect held. A relaxation stops, often at its first step in the second functional, once it is predicted to gain under 4 meV more in the first or 8 meV in the second, and that gain is counted. One that runs out of steps may have up to 50 meV left. The size correction (after Kumagai and Oba) uses a static permittivity of 4.2 to 8.0 by axis. Of three sites it is on the one that is lowest at a charge of +1, by 0.10 and 0.12 eV in PBEsol. Its other charges were started only there, and on another site its levels may differ. Of the four sites that Ge has, only three were calculated.", "VASP then ran DD-RSH-CAM on three of the defect's structures and on the perfect cell, with the atoms held. Those are the states that were stable in r²SCAN or might become so, and the hybrid hasn't tested any other charge. The valence-band top is the perfect cell's highest level, moved by r²SCAN's step from its k-point to the true top, and the gap of 4.4 eV is DD-RSH-CAM's by our DFT code. DD-RSH-CAM's share of exact exchange falls from 100% at short range to 22% at long range, which is the inverse of the crystal's electronic permittivity, and is half way between at 0.4 Å.", "As the Fermi level rises through the gap, the defect's charge goes from +1 to 0, then −1. (+1/0) lies 2.43 eV above the valence-band top and 1.96 eV below the conduction-band bottom. (0/−1) lies 2.90 eV above the valence-band top and 1.49 eV below the conduction-band bottom.", "Counting from the valence-band top, the study from r²SCAN+rVV10's energies, in HSE06's gap of 3.5 eV, has (+1/0) at 1.62 eV; (0/−1) at 2.16 eV. That puts (+1/0) 1.85 eV and (0/−1) 1.31 eV below HSE06's conduction-band bottom.", "At a charge of +1, it has 4 S at 2.20 Å, where Ge had 4 S at 2.23 Å. At a charge of 0, with one unpaired electron and 92% of the atoms' spin on three S and one As, it has 4 S at 2.25 to 2.40 Å, where Ge had 4 S at 2.23 Å, and lies 0.3 Å off the site. At a charge of −1, it has 4 S at 2.28 to 2.61 Å, where Ge had 4 S at 2.23 Å, and lies 0.4 Å off the site, and one S atom has moved 0.7 Å away from the defect's site.", "The remaining notes are on the crystal's structure and ground state.", "The crystal lies 8 meV per atom above another structure of this formula, a measured one (COD 1528803) in space group I-42d, whose strongest bonds, judged by their lengths, form a three-dimensional network."]}, "run_times": {"this_property": ["Our DFT code, r²SCAN DFPT permittivity and Born charges with their ground state (48 atoms, 16 k-points, 16-point k-mesh for the density and further k-points of its own for the field's response): 3.8 min on 16 vCPUs (AMD EPYC).", "Our DFT code, RPA@r²SCAN dielectric matrix at one q-point with its ground state (48 atoms, 2 k-points, 5,171 empty bands, 100 eV screening cutoff): 15 min on 16 vCPUs (AMD EPYC).", "Our DFT code, DD-RSH-CAM single point (48 atoms, 4 k-points): 3.1 min on 32 vCPUs (AMD EPYC).", "Our DFT code, DD-RSH-CAM's screened stand-in single point with band energies (48 atoms, 4 k-points, bands at 2 k-points): 6.4 min on 32 vCPUs (AMD EPYC).", "Our DFT code, r²SCAN single point, 2 runs (48 atoms): 10 s (8 k-points) and 20 s (36 k-points) on 16 vCPUs (AMD EPYC).", "Our DFT code, r²SCAN single point with band energies, 3 runs (48 atoms): from 15 s (8 k-points, bands at 15 k-points) to 27 s (8 k-points, bands at 37 k-points) on 16 vCPUs (AMD EPYC), summing to 63 s.", "Our DFT code, HSE06 single point with band energies (48 atoms, 4 k-points, bands at 2 k-points): 3.3 min on 32 vCPUs (AMD EPYC).", "Our DFT code, r²SCAN DFPT Γ-point phonons, permittivity and Born charges with their ground state (48 atoms, 16 k-points, 16-point k-mesh for the density and further k-points of its own for the field's response): 8.4 min on 16 vCPUs (AMD EPYC).", "pydefect, finite-size charge corrections, 12 runs: 2 to 3 s each on 4 vCPUs, summing to 28 s.", "Its runs, timed or not, include those on the perfect crystal, and the semilocal search for the defect's structures."]}}